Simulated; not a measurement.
{"formula": "LiMnPaO5", "space_group": "C2/c", "property": "magnetic ground state among collinear orders", "method": {"name": "r²SCAN+U (U = 1.7 eV on Mn)", "program": "dft", "known_error": "On oxides and halides with a U in our tests, it told rightly whether a magnet has a net moment or is an antiferromagnet in 158 of 184, missed measured ordered moments by 0.3 μB on average, and gave an order to 10 of 11 that really have none."}, "notes": ["The moments are spins alone, and a site's is that within a sphere whose radius is about 0.4 of its atom's shortest bond.", "The values with spin–orbit coupling rest on a further run, with no atom moved and the spins started along c. All the others leave it out.", "Few compounds of Pa have been made, so a missing competing phase is likelier than usual.", "In our tests on oxides, the gap in r²SCAN with a U missed measured ones by 0.5 eV on average, and was about as often too wide as too narrow."], "caution": "Some of these results are doubtful; see the notes after them.", "values": {"magnetic_order": "ferromagnetic", "kind_of_order_is_decided_in_this_method": true, "net_moment_μB_per_formula_unit": 3.0, "magnetisation_T": 0.41, "site_moments_μB": {"Mn": 2.59, "Pa": 0.04}, "with_spin_orbit": {"sizes_of_spin_moments_μB": {"Mn": 2.59}, "net_spin_moment_μB_per_formula_unit": 3.0}, "without_it_on_the_same_k_points": {"sizes_of_spin_moments_μB": {"Mn": 2.59}, "net_spin_moment_μB_per_formula_unit": 3.0}, "list_of_orders": [{"order": "parallel spins", "energy_meV_per_magnetic_atom": 0}, {"order": "spins opposed in none of the Mn–Mn pairs at 3.35 Å and all at 5.36 Å", "energy_meV_per_magnetic_atom": 1.4}, {"order": "spins opposed in none of the Mn–Mn pairs at 3.35 Å and half at 5.36 Å", "energy_meV_per_magnetic_atom": 1.9}, {"order": "spins opposed in half of the Mn–Mn pairs at 3.35 Å and half at 5.36 Å", "energy_meV_per_magnetic_atom": 2.7}, {"order": "spins opposed in all of the Mn–Mn pairs at 3.35 Å and all at 5.36 Å", "energy_meV_per_magnetic_atom": 4.9}]}, "structure": {"cell": {"a": 6.072, "b": 8.83, "c": 6.694, "beta": 109.44}, "sites": [["Li", "4e", 0, 0.3124, 0.25], ["Mn", "4a", 0, 0, 0], ["Pa", "4e", 0, 0.6455, 0.25], ["O", "4e", 0, 0.904, 0.25], ["O", "8f", 0.1331, 0.1854, 0.1186], ["O", "8f", 0.1788, 0.4473, 0.4533]], "relaxed_in": "r²SCAN+U (U = 1.7 eV on Mn)", "starting_structure": "a calculated one from the Alexandria database"}, "ground_state": {"method": "r²SCAN+U", "program": "dft", "energy_above_hull_meV_per_atom": 137}, "notes_on_the_results": {"notes": ["By their coarse meshes of k-points, the list's energies can be several meV off.", "This is the lowest state found from 11 collinear starts. The list's distances and energies, per Mn, are from rougher runs with fewer k-points, on the structure relaxed from parallel spins. With the full k-points, and relaxed only where that promised a gain, the best other state lies 1.4 meV per Mn higher. The list leaves out further states, from +3.0 up."]}}